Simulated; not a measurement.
{"formula": "MnRe2O8", "space_group": "C2/m", "property": "magnetic ordering temperature, exchange couplings and magnons", "method": {"name": "r²SCAN+U+rVV10 (U = 1.7 eV on Mn) fit to collinear orders' energies, with a classical Monte Carlo", "program": "The DFT code and UppASD 6.0.2", "known_error": "On oxides and fluorides with a U it was mostly too low, and came within a quarter of the measured ordering temperature for 7 of 9 in our first test but only 1 of 11 in a second, where it gave 0.1 to 2 times the measured one, and it was far too high for a ferromagnetic iodide."}, "notes": ["These values belong to the calculated collinear order, which may well not be the real one, and another order would have others.", "The couplings are from the energies of collinear orders, with the relaxed crystal held. 15 runs were made, in cells of up to 44 atoms. The k-meshes have 16 to 36 points.", "The model leaves out anisotropy, which can hold a collinear order against a small gain.", "The Curie–Weiss temperature is much rougher than an ordering temperature, and can have the wrong sign where couplings compete.", "A coupling's neighbours are the number of such pairs that an atom of its first site has, on average.", "With the same couplings, quantum spins S would have mean-field and Curie–Weiss temperatures (S + 1)/S times as large as these classical ones.", "With a U the couplings and magnons may still be too strong. Classical spins order too low, which can hide that in the temperature.", "The values leave out spin–orbit coupling.", "The remaining notes are on the crystal's structure and ground state.", "In our tests on oxides, the gap in r²SCAN with a U missed measured ones by 0.5 eV on average, and was about as often too wide as too narrow.", "r²SCAN+U+rVV10 can choose the wrong magnetic order, or give one to a crystal that really has none."], "caution": "Some of these results are doubtful; see the notes after them.", "values": {"neel_temperature_K": null, "mean_field_temperature_K": null, "curie_weiss_temperature_K": -22, "model_keeps_the_order": false, "magnon_bandwidth_meV": null, "mean_spins_with_what_they_induce_μB": {"Mn": 5.0}, "chief_couplings": [{"pair": "Mn–Mn", "distance_Å": 5.8, "neighbours": 4, "spins": "opposed", "J_meV": -1.1}, {"pair": "Mn–Mn", "distance_Å": 5.95, "neighbours": 2, "spins": "parallel", "J_meV": -0.61}, {"pair": "Mn–Mn", "distance_Å": 7.77, "neighbours": 4, "spins": "parallel", "J_meV": -0.02}, {"pair": "Mn–Mn", "distance_Å": 8.03, "neighbours": 4, "spins": "opposed", "J_meV": -0.01}]}, "structure": {"cell": {"a": 9.954, "b": 5.946, "c": 5.4, "beta": 92.5}, "sites": [["Mn", "2a", 0, 0, 0], ["Re", "4i", 0.3304, 0, 0.3092], ["O", "4i", 0.1561, 0, 0.2853], ["O", "4i", 0.3743, 0, 0.6193], ["O", "8j", 0.1123, 0.2569, 0.8289]], "relaxed_in": "r²SCAN+U+rVV10 (U = 1.7 eV on Mn)", "starting_structure": "a calculated one from the Materials Project"}, "ground_state": {"method": "r²SCAN+U+rVV10", "program": "dft", "energy_above_hull_meV_per_atom": 0, "magnetic_order": "antiferromagnetic"}, "notes_on_the_results": {"notes": ["They are fitted to E = −Σ J e·e over pairs of unit vectors, so a positive J favours parallel spins. There are 6 couplings, out to 8.1 Å, which take in those of longer bonds. Of the couplings, 2 are too small to tell from none, and taken as none. The fit misses the energies by 0.01 meV per spin, where those energies span 4.5 meV per spin.", "All of one atom's couplings add up to: Mn +3.13 meV. In such a sum each counts as positive where it favours this order. In the model, parallel spins lie 4.4 meV per spin above this order, with the structure held.", "Cooled in UppASD, the model ends in a spiral or canted state, 0.06 meV per spin below this order. That gain is 3.7% of the cooled state's energy. In that state the Mn–Mn pairs at 5.80 Å that are opposed in this order have a mean cosine of −0.90, and the Mn–Mn pairs at 5.95 Å that are parallel in this order have a mean cosine of +0.62.", "In a classical Monte Carlo (UppASD) the cooled state orders at 4.0 K, against 13 K in mean field. Since that state isn't the collinear order that was calculated, neither of its temperatures is given as a value. In one direction its order has next to no stiffness, since its layers or chains are hardly coupled or since couplings cancel, and a lone layer or chain of such spins never quite orders. So the Monte Carlo's figure is only an estimate: the temperature at which the order spreads across the finite sample that was simulated, or across one of its layers. Whether and where the real crystal orders would depend on its anisotropy and on quantum fluctuations, which are left out.", "The remaining notes are on the crystal's structure and ground state.", "The crystal's relaxation began in space group P-3 with 11 atoms in the primitive cell, and didn't keep that symmetry.", "An estimate puts this formula's other structure higher. It rests on a stored DFT result in the DFT code's r²SCAN+U+rVV10."]}, "run_times": {"this_property": ["r²SCAN+U+rVV10 single point, 15 runs (spin-polarised): from 8 s (22 atoms, 36 k-points) to 22 s (44 atoms, 18 k-points) on 16 vCPUs (AMD EPYC), summing to 3.6 min.", "UppASD, classical Heisenberg Monte Carlo temperature scan with the model's ground state (2 spins and 14 couplings per cell, supercells of some thousands of spins): 40 s on 16 vCPUs (AMD EPYC).", "Together these used 69 vCPU-minutes."]}}